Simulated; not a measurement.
{"series": "A molecule breaks one of a surface atom's bonds (the etchant: HCl; the proton's relay: none; the surface: β-Si₃N₄(0001) with 6.0 NH₂ and 6.0 NH per nm²; the site: 1; the bond: to *N (a back bond); the atom's end groups: F₂; the atom's bonds to the solid: 2; the earlier steps: 1 × HF)", "what_changes": "the reacting element", "about": "These values are gathered from the members' own records, and the series may have further members that aren't given here. A pair of members is compared in the methods that have both. The methods disagree on it if two put it in opposite orders, each by more than any stated margin, and it's otherwise too close to tell if one is within that margin. Signs are counted likewise. A percentage is null where the mean size is within the margin. Agreement between methods doesn't show that they're right.", "quantities": [{"quantity": "the adsorption energy, in eV"}, {"quantity": "the reaction energy, in eV", "methods_and_checks": [{"for": ["Ge", "Hf", "Ti", "Zr"], "about": "Plane-wave PAW DFT on slabs in VASP 6.6.1, with no zero-point terms. A learned potential proposed the structures, r²SCAN+rVV10 converged them, and any other method is a single point on those. Where 17 saddles from the same search were set against experiments, mostly for small molecules on silicon and metals, r²SCAN+rVV10's energy from the gas was off by 0.38 eV on average (70% of their mean size), and too low in 16. Against seven measured activation energies of eliminations from silanes, halodisilanes and germanes in the gas, r²SCAN+rVV10 with zero-point terms was off by 0.18 eV on average (8%), and missed our mark on the changes between like reactions (0.28 eV off, or about 100% of their mean size). On those molecules ωB97M-V (7%) and CCSD(T) (5%) met our marks. The highest step of one atom's removal didn't predict the measured activation energies of eight whole etches of Si and SiO₂, and missed our mark. Three of those, all by halogens or their atoms, had a stage for which no path to a stable product was found, and the other five were off by 0.8 eV on average (about 80%). These checks, and any counts of repeated searches, are from calculations in our DFT code, another code. The quickest 26 of 28 steps that were searched afresh in both codes had the same sort of outcome, though in one a search found only a part of the path. Their r²SCAN+rVV10 barriers and other energies differed by a mean 0.018 eV (under 2%), and by at most 0.05 eV but for two reaction energies (0.13 and 0.28 eV), whose searches probably found different products. The other 2 weren't compared. RPBE has no dispersion term, so can put a state that dispersion binds, as it does a large adsorbed molecule, far too high. The methods' agreement is therefore also counted without it."}, {"for": ["Sn"], "about": "Plane-wave PAW DFT on slabs in VASP 6.6.1, with no zero-point terms. A learned potential proposed the structures, r²SCAN+rVV10 converged them, and any other method is a single point on those. Where 17 saddles from the same search were set against experiments, mostly for small molecules on silicon and metals, r²SCAN+rVV10's energy from the gas was off by 0.38 eV on average (70% of their mean size), and too low in 16. Against seven measured activation energies of eliminations from silanes, halodisilanes and germanes in the gas, r²SCAN+rVV10 with zero-point terms was off by 0.18 eV on average (8%), and missed our mark on the changes between like reactions (0.28 eV off, or about 100% of their mean size). On those molecules ωB97M-V (7%) and CCSD(T) (5%) met our marks. The highest step of one atom's removal didn't predict the measured activation energies of eight whole etches of Si and SiO₂, and missed our mark. Three of those, all by halogens or their atoms, had a stage for which no path to a stable product was found, and the other five were off by 0.8 eV on average (about 80%). These checks, and any counts of repeated searches, are from calculations in our DFT code, another code. The quickest 26 of 28 steps that were searched afresh in both codes had the same sort of outcome, though in one a search found only a part of the path. Their r²SCAN+rVV10 barriers and other energies differed by a mean 0.018 eV (under 2%), and by at most 0.05 eV but for two reaction energies (0.13 and 0.28 eV), whose searches probably found different products. The other 2 weren't compared. RPBE has no dispersion term, so can put a state that dispersion binds, as it does a large adsorbed molecule, far too high. The methods' agreement is therefore also counted without it. A value “on a cluster” is a hybrid's on the slab, corrected to the named method on a cluster that is cut from it, and so isn't independent of that hybrid's."}], "agreement": {"margin": 0.03, "all methods but RPBE": {"on_each_pair's_order": {"agree": 2, "disagree": 0, "too_close_to_tell": 4}}, "all methods": {"on_each_pair's_order": {"agree": 0, "disagree": 0, "too_close_to_tell": 6}}, "HSE06-D3(BJ) against r²SCAN+rVV10": {"on_each_pair's_order": {"agree": 2, "disagree": 0, "too_close_to_tell": 4}, "mean_difference": 0.045, "mean_absolute_difference_as_percent_of_the_mean_size": 3.5}, "rev-vdW-DF2 against r²SCAN+rVV10": {"on_each_pair's_order": {"agree": 5, "disagree": 0, "too_close_to_tell": 1}, "mean_difference": 0.108, "mean_absolute_difference_as_percent_of_the_mean_size": 8.3}, "RPBE against r²SCAN+rVV10": {"on_each_pair's_order": {"agree": 1, "disagree": 0, "too_close_to_tell": 5}, "mean_difference": 0.32, "mean_absolute_difference_as_percent_of_the_mean_size": 24.7}}}]}